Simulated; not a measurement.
{"series": "A film of polar (Pca2₁) Hf₀.₅Zr₀.₅O₂ (001), 8 cation planes thick, at −2% strain, between two like electrodes", "what_changes": "both electrodes", "about": "These values are gathered from the members' own records, and the series may have further members that aren't given here. A pair of members is compared in the methods that have both. The methods disagree on it if two put it in opposite orders, each by more than any stated margin, and it's otherwise too close to tell if one is within that margin. Signs are counted likewise. A percentage is null where the mean size is within the margin. Agreement between methods doesn't show that they're right.", "quantities": [{"quantity": "the electron barrier at the top electrode, with the polarisation pointing towards it, with HSE06's band edges, in eV", "methods_and_checks": ["Each is a shorted, periodic stack at 0 K, relaxed in r²SCAN+rVV10 in VASP from one domain, with interfaces that the learned potential PET-MAD proposed. The other methods are single points on that structure. The electrodes are strained onto the film, by amounts and in cells that can differ between members. An alloy is one ordered arrangement. A stack with an electrode of pure Fe, Co or Ni has collinear spin, and any other has no spin, even if it's magnetic. A barrier is the distance from the Fermi level to the film's band edge, extrapolated to its outermost cations along the straight line of the electrostatic potential at its middle's atoms, whose slope is the field. In a polar (001) fluorite that line is fitted with a tail from each face, which falls to 31% a plane, so its field is the one that the middle would have without the faces' distortions. The values with HSE06's edges are r²SCAN+rVV10's, moved by HSE06's shift of the edge in the film's bulk, so for one bulk their changes are r²SCAN+rVV10's own. These ideal interfaces miss our marks against measured ones, which are rough, oxidised and full of defects. Our 52 barriers with HSE06's edges are a mean of 0.6 eV (28%) off, counting three that we couldn't calculate as wholly wrong, and their changes between electrodes 0.47 eV (94%), with 71% of signs right. In GaN the Fermi level always came out too near the valence band, by up to 1.2 eV. In our own tests, HSE06 in the whole stack differed from its edges alone by a mean of 0.15 eV, and by up to 0.7 (25%). An electrode twice as thick moved two stacks' barriers by up to 0.07 eV (3%), and Quantum ESPRESSO matched VASP's PBEsol barriers to a mean of 0.01 eV (under 1%). Faces of nearly the same energy can have very different barriers, and the search can miss a lower one. Between HfO₂, Hf₀.₅Zr₀.₅O₂ and ZrO₂ on one electrode, beyond the usual shift between those films, 30% of the barriers differed by over 0.25 eV (14% of their mean), and the worst by 2.5 eV, which can reverse the change on switching. So such a difference may come from the face that was found, and not from the film or electrode."], "members": [{"member": "Mo(110)", "note": "Its cell has 76 Å², with an electrode strained by up to 1%.", "HSE06's edges on r²SCAN+rVV10's line-up": 2.5}, {"member": "Ti-ended TiN(111)", "note": "Its cell has 76 Å², with an electrode strained by up to 1%. The film is reconstructed at the face that the polarisation points towards, which can move a barrier by several tenths of an eV.", "HSE06's edges on r²SCAN+rVV10's line-up": 1.01}, {"member": "W(110)", "note": "Its cell has 76 Å², with an electrode strained by up to 2%.", "HSE06's edges on r²SCAN+rVV10's line-up": 2.44}]}, {"quantity": "the electron barrier at the top electrode, with the polarisation pointing towards it, in eV", "methods_and_checks": ["Each is a shorted, periodic stack at 0 K, relaxed in r²SCAN+rVV10 in VASP from one domain, with interfaces that the learned potential PET-MAD proposed. The other methods are single points on that structure. The electrodes are strained onto the film, by amounts and in cells that can differ between members. An alloy is one ordered arrangement. A stack with an electrode of pure Fe, Co or Ni has collinear spin, and any other has no spin, even if it's magnetic. A barrier is the distance from the Fermi level to the film's band edge, extrapolated to its outermost cations along the straight line of the electrostatic potential at its middle's atoms, whose slope is the field. In a polar (001) fluorite that line is fitted with a tail from each face, which falls to 31% a plane, so its field is the one that the middle would have without the faces' distortions. These ideal interfaces miss our marks against measured ones, which are rough, oxidised and full of defects. Our 52 barriers with HSE06's edges are a mean of 0.6 eV (28%) off, counting three that we couldn't calculate as wholly wrong, and their changes between electrodes 0.47 eV (94%), with 71% of signs right. In GaN the Fermi level always came out too near the valence band, by up to 1.2 eV. In our own tests, HSE06 in the whole stack differed from its edges alone by a mean of 0.15 eV, and by up to 0.7 (25%). An electrode twice as thick moved two stacks' barriers by up to 0.07 eV (3%), and Quantum ESPRESSO matched VASP's PBEsol barriers to a mean of 0.01 eV (under 1%). Faces of nearly the same energy can have very different barriers, and the search can miss a lower one. Between HfO₂, Hf₀.₅Zr₀.₅O₂ and ZrO₂ on one electrode, beyond the usual shift between those films, 30% of the barriers differed by over 0.25 eV (14% of their mean), and the worst by 2.5 eV, which can reverse the change on switching. So such a difference may come from the face that was found, and not from the film or electrode."], "members": [{"member": "Mo(110)", "note": "Its cell has 76 Å², with an electrode strained by up to 1%.", "r²SCAN+rVV10": 2.08, "PBEsol": 1.79, "LDA": 1.71, "RPBE": 1.86, "TASK": 2.44}, {"member": "Ti-ended TiN(111)", "note": "Its cell has 76 Å², with an electrode strained by up to 1%. The film is reconstructed at the face that the polarisation points towards, which can move a barrier by several tenths of an eV.", "r²SCAN+rVV10": 0.6, "PBEsol": 0.52, "LDA": 0.51, "RPBE": 0.54, "TASK": 0.71}, {"member": "W(110)", "note": "Its cell has 76 Å², with an electrode strained by up to 2%.", "r²SCAN+rVV10": 2.02, "PBEsol": 1.72, "LDA": 1.67, "RPBE": 1.81, "TASK": 2.39}], "agreement": {"margin": 0.05, "all methods": {"on_each_member's_sign": {"agree": 3, "disagree": 0}, "on_each_pair's_order": {"agree": 2, "disagree": 0, "too_close_to_tell": 1}}, "PBEsol against r²SCAN+rVV10": {"on_each_member's_sign": {"agree": 3, "disagree": 0}, "on_each_pair's_order": {"agree": 3, "disagree": 0}, "mean_difference": -0.223, "mean_absolute_difference_as_percent_of_the_mean_size": 14.3, "mean_absolute_difference_in_changes_between_members_as_percent_of_their_mean_size": 14.9}, "LDA against r²SCAN+rVV10": {"on_each_member's_sign": {"agree": 3, "disagree": 0}, "on_each_pair's_order": {"agree": 2, "disagree": 0, "too_close_to_tell": 1}, "mean_difference": -0.27, "mean_absolute_difference_as_percent_of_the_mean_size": 17.2, "mean_absolute_difference_in_changes_between_members_as_percent_of_their_mean_size": 18.9}, "RPBE against r²SCAN+rVV10": {"on_each_member's_sign": {"agree": 3, "disagree": 0}, "on_each_pair's_order": {"agree": 2, "disagree": 0, "too_close_to_tell": 1}, "mean_difference": -0.163, "mean_absolute_difference_as_percent_of_the_mean_size": 10.4, "mean_absolute_difference_in_changes_between_members_as_percent_of_their_mean_size": 10.8}, "TASK against r²SCAN+rVV10": {"on_each_member's_sign": {"agree": 3, "disagree": 0}, "on_each_pair's_order": {"agree": 2, "disagree": 0, "too_close_to_tell": 1}, "mean_difference": 0.28, "mean_absolute_difference_as_percent_of_the_mean_size": 17.9, "mean_absolute_difference_in_changes_between_members_as_percent_of_their_mean_size": 17.6}}}, {"quantity": "the electron barrier at the top electrode, with the polarisation pointing away from it, with HSE06's band edges, in eV", "methods_and_checks": ["Each is a shorted, periodic stack at 0 K, relaxed in r²SCAN+rVV10 in VASP from one domain, with interfaces that the learned potential PET-MAD proposed. The other methods are single points on that structure. The electrodes are strained onto the film, by amounts and in cells that can differ between members. An alloy is one ordered arrangement. A stack with an electrode of pure Fe, Co or Ni has collinear spin, and any other has no spin, even if it's magnetic. A barrier is the distance from the Fermi level to the film's band edge, extrapolated to its outermost cations along the straight line of the electrostatic potential at its middle's atoms, whose slope is the field. In a polar (001) fluorite that line is fitted with a tail from each face, which falls to 31% a plane, so its field is the one that the middle would have without the faces' distortions. The values with HSE06's edges are r²SCAN+rVV10's, moved by HSE06's shift of the edge in the film's bulk, so for one bulk their changes are r²SCAN+rVV10's own. These ideal interfaces miss our marks against measured ones, which are rough, oxidised and full of defects. Our 52 barriers with HSE06's edges are a mean of 0.6 eV (28%) off, counting three that we couldn't calculate as wholly wrong, and their changes between electrodes 0.47 eV (94%), with 71% of signs right. In GaN the Fermi level always came out too near the valence band, by up to 1.2 eV. In our own tests, HSE06 in the whole stack differed from its edges alone by a mean of 0.15 eV, and by up to 0.7 (25%). An electrode twice as thick moved two stacks' barriers by up to 0.07 eV (3%), and Quantum ESPRESSO matched VASP's PBEsol barriers to a mean of 0.01 eV (under 1%). Faces of nearly the same energy can have very different barriers, and the search can miss a lower one. Between HfO₂, Hf₀.₅Zr₀.₅O₂ and ZrO₂ on one electrode, beyond the usual shift between those films, 30% of the barriers differed by over 0.25 eV (14% of their mean), and the worst by 2.5 eV, which can reverse the change on switching. So such a difference may come from the face that was found, and not from the film or electrode."], "members": [{"member": "Mo(110)", "note": "Its cell has 76 Å², with an electrode strained by up to 1%.", "HSE06's edges on r²SCAN+rVV10's line-up": 2.24}, {"member": "Ti-ended TiN(111)", "note": "Its cell has 76 Å², with an electrode strained by up to 1%. The film is reconstructed at the face that the polarisation points towards, which can move a barrier by several tenths of an eV.", "HSE06's edges on r²SCAN+rVV10's line-up": 1.42}, {"member": "W(110)", "note": "Its cell has 76 Å², with an electrode strained by up to 2%.", "HSE06's edges on r²SCAN+rVV10's line-up": 2.04}]}, {"quantity": "the electron barrier at the top electrode, with the polarisation pointing away from it, in eV", "methods_and_checks": ["Each is a shorted, periodic stack at 0 K, relaxed in r²SCAN+rVV10 in VASP from one domain, with interfaces that the learned potential PET-MAD proposed. The other methods are single points on that structure. The electrodes are strained onto the film, by amounts and in cells that can differ between members. An alloy is one ordered arrangement. A stack with an electrode of pure Fe, Co or Ni has collinear spin, and any other has no spin, even if it's magnetic. A barrier is the distance from the Fermi level to the film's band edge, extrapolated to its outermost cations along the straight line of the electrostatic potential at its middle's atoms, whose slope is the field. In a polar (001) fluorite that line is fitted with a tail from each face, which falls to 31% a plane, so its field is the one that the middle would have without the faces' distortions. These ideal interfaces miss our marks against measured ones, which are rough, oxidised and full of defects. Our 52 barriers with HSE06's edges are a mean of 0.6 eV (28%) off, counting three that we couldn't calculate as wholly wrong, and their changes between electrodes 0.47 eV (94%), with 71% of signs right. In GaN the Fermi level always came out too near the valence band, by up to 1.2 eV. In our own tests, HSE06 in the whole stack differed from its edges alone by a mean of 0.15 eV, and by up to 0.7 (25%). An electrode twice as thick moved two stacks' barriers by up to 0.07 eV (3%), and Quantum ESPRESSO matched VASP's PBEsol barriers to a mean of 0.01 eV (under 1%). Faces of nearly the same energy can have very different barriers, and the search can miss a lower one. Between HfO₂, Hf₀.₅Zr₀.₅O₂ and ZrO₂ on one electrode, beyond the usual shift between those films, 30% of the barriers differed by over 0.25 eV (14% of their mean), and the worst by 2.5 eV, which can reverse the change on switching. So such a difference may come from the face that was found, and not from the film or electrode."], "members": [{"member": "Mo(110)", "note": "Its cell has 76 Å², with an electrode strained by up to 1%.", "r²SCAN+rVV10": 1.83, "PBEsol": 1.54, "LDA": 1.47, "RPBE": 1.61, "TASK": 2.17}, {"member": "Ti-ended TiN(111)", "note": "Its cell has 76 Å², with an electrode strained by up to 1%. The film is reconstructed at the face that the polarisation points towards, which can move a barrier by several tenths of an eV.", "r²SCAN+rVV10": 1.01, "PBEsol": 0.87, "LDA": 0.81, "RPBE": 0.88, "TASK": 1.23}, {"member": "W(110)", "note": "Its cell has 76 Å², with an electrode strained by up to 2%.", "r²SCAN+rVV10": 1.63, "PBEsol": 1.36, "LDA": 1.31, "RPBE": 1.44, "TASK": 1.96}], "agreement": {"margin": 0.05, "all methods": {"on_each_member's_sign": {"agree": 3, "disagree": 0}, "on_each_pair's_order": {"agree": 3, "disagree": 0}}, "PBEsol against r²SCAN+rVV10": {"on_each_member's_sign": {"agree": 3, "disagree": 0}, "on_each_pair's_order": {"agree": 3, "disagree": 0}, "mean_difference": -0.233, "mean_absolute_difference_as_percent_of_the_mean_size": 15.7, "mean_absolute_difference_in_changes_between_members_as_percent_of_their_mean_size": 18.3}, "LDA against r²SCAN+rVV10": {"on_each_member's_sign": {"agree": 3, "disagree": 0}, "on_each_pair's_order": {"agree": 3, "disagree": 0}, "mean_difference": -0.293, "mean_absolute_difference_as_percent_of_the_mean_size": 19.7, "mean_absolute_difference_in_changes_between_members_as_percent_of_their_mean_size": 19.5}, "RPBE against r²SCAN+rVV10": {"on_each_member's_sign": {"agree": 3, "disagree": 0}, "on_each_pair's_order": {"agree": 3, "disagree": 0}, "mean_difference": -0.18, "mean_absolute_difference_as_percent_of_the_mean_size": 12.1, "mean_absolute_difference_in_changes_between_members_as_percent_of_their_mean_size": 11.0}, "TASK against r²SCAN+rVV10": {"on_each_member's_sign": {"agree": 3, "disagree": 0}, "on_each_pair's_order": {"agree": 3, "disagree": 0}, "mean_difference": 0.297, "mean_absolute_difference_as_percent_of_the_mean_size": 19.9, "mean_absolute_difference_in_changes_between_members_as_percent_of_their_mean_size": 14.6}}}, {"quantity": "the upward polarisation in the film's middle, as a share of the bulk's at the same strain, after relaxing from the upward state", "methods_and_checks": ["Each is a shorted, periodic stack at 0 K, relaxed in r²SCAN+rVV10 in VASP from one domain, with interfaces that the learned potential PET-MAD proposed. The other methods are single points on that structure. The electrodes are strained onto the film, by amounts and in cells that can differ between members. An alloy is one ordered arrangement. A stack with an electrode of pure Fe, Co or Ni has collinear spin, and any other has no spin, even if it's magnetic. The barriers' changes on switching also miss our mark. Eight are a mean of 0.7 eV (130%) from measured ones, which is worse than guessing no change. SrRuO₃'s screening length on BaTiO₃ is 2.1 and 3.4 times two measured ones. An electrode twice as thick moved two stacks' changes by 0.05 eV (14 and 10%). Faces of nearly the same energy can have very different barriers, and the search can miss a lower one. Between HfO₂, Hf₀.₅Zr₀.₅O₂ and ZrO₂ on one electrode, beyond the usual shift between those films, 30% of the barriers differed by over 0.25 eV (14% of their mean), and the worst by 2.5 eV, which can reverse the change on switching. So such a difference may come from the face that was found, and not from the film or electrode."], "members": [{"member": "Mo(110)", "note": "Its cell has 76 Å², with an electrode strained by up to 1%.", "r²SCAN+rVV10": 1.02}, {"member": "Ti-ended TiN(111)", "note": "Its cell has 76 Å², with an electrode strained by up to 1%. The film is reconstructed at the face that the polarisation points towards, which can move a barrier by several tenths of an eV.", "r²SCAN+rVV10": 0.92}, {"member": "W(110)", "note": "Its cell has 76 Å², with an electrode strained by up to 2%.", "r²SCAN+rVV10": 1.04}]}, {"quantity": "the top electrode's electron barrier with the polarisation pointing away from it, less that with it pointing towards it, in eV", "methods_and_checks": ["Each is a shorted, periodic stack at 0 K, relaxed in r²SCAN+rVV10 in VASP from one domain, with interfaces that the learned potential PET-MAD proposed. The other methods are single points on that structure. The electrodes are strained onto the film, by amounts and in cells that can differ between members. An alloy is one ordered arrangement. A stack with an electrode of pure Fe, Co or Ni has collinear spin, and any other has no spin, even if it's magnetic. A barrier is the distance from the Fermi level to the film's band edge, extrapolated to its outermost cations along the straight line of the electrostatic potential at its middle's atoms, whose slope is the field. In a polar (001) fluorite that line is fitted with a tail from each face, which falls to 31% a plane, so its field is the one that the middle would have without the faces' distortions. A cubic electrode on a perovskite starts from one registry in both polarities, and otherwise each polarity has its own lowest interfaces. A change in their bonding can outweigh the imperfect screening, and reverse the sign. The barriers' changes on switching also miss our mark. Eight are a mean of 0.7 eV (130%) from measured ones, which is worse than guessing no change. SrRuO₃'s screening length on BaTiO₃ is 2.1 and 3.4 times two measured ones. An electrode twice as thick moved two stacks' changes by 0.05 eV (14 and 10%). Faces of nearly the same energy can have very different barriers, and the search can miss a lower one. Between HfO₂, Hf₀.₅Zr₀.₅O₂ and ZrO₂ on one electrode, beyond the usual shift between those films, 30% of the barriers differed by over 0.25 eV (14% of their mean), and the worst by 2.5 eV, which can reverse the change on switching. So such a difference may come from the face that was found, and not from the film or electrode."], "members": [{"member": "Mo(110)", "note": "Its cell has 76 Å², with an electrode strained by up to 1%.", "r²SCAN+rVV10": -0.26, "PBEsol": -0.24, "LDA": -0.24, "RPBE": -0.24, "TASK": -0.27}, {"member": "Ti-ended TiN(111)", "note": "Its cell has 76 Å², with an electrode strained by up to 1%. The film is reconstructed at the face that the polarisation points towards, which can move a barrier by several tenths of an eV.", "r²SCAN+rVV10": 0.41, "PBEsol": 0.35, "LDA": 0.3, "RPBE": 0.34, "TASK": 0.53}, {"member": "W(110)", "note": "Its cell has 76 Å², with an electrode strained by up to 2%.", "r²SCAN+rVV10": -0.39, "PBEsol": -0.36, "LDA": -0.36, "RPBE": -0.37, "TASK": -0.43}], "agreement": {"margin": 0.05, "all methods": {"on_each_member's_sign": {"agree": 3, "disagree": 0}, "on_each_pair's_order": {"agree": 3, "disagree": 0}}, "PBEsol against r²SCAN+rVV10": {"on_each_member's_sign": {"agree": 3, "disagree": 0}, "on_each_pair's_order": {"agree": 3, "disagree": 0}, "mean_difference": -0.00333, "mean_absolute_difference_as_percent_of_the_mean_size": 10.4, "mean_absolute_difference_in_changes_between_members_as_percent_of_their_mean_size": 11.3}, "LDA against r²SCAN+rVV10": {"on_each_member's_sign": {"agree": 3, "disagree": 0}, "on_each_pair's_order": {"agree": 3, "disagree": 0}, "mean_difference": -0.02, "mean_absolute_difference_as_percent_of_the_mean_size": 15.1, "mean_absolute_difference_in_changes_between_members_as_percent_of_their_mean_size": 17.5}, "RPBE against r²SCAN+rVV10": {"on_each_member's_sign": {"agree": 3, "disagree": 0}, "on_each_pair's_order": {"agree": 3, "disagree": 0}, "mean_difference": -0.01, "mean_absolute_difference_as_percent_of_the_mean_size": 10.4, "mean_absolute_difference_in_changes_between_members_as_percent_of_their_mean_size": 11.2}, "TASK against r²SCAN+rVV10": {"on_each_member's_sign": {"agree": 3, "disagree": 0}, "on_each_pair's_order": {"agree": 3, "disagree": 0}, "mean_difference": 0.0233, "mean_absolute_difference_as_percent_of_the_mean_size": 16.0, "mean_absolute_difference_in_changes_between_members_as_percent_of_their_mean_size": 20.0}}}, {"quantity": "the top electrode's effective screening length, in Å", "methods_and_checks": ["Each is a shorted, periodic stack at 0 K, relaxed in r²SCAN+rVV10 in VASP from one domain, with interfaces that the learned potential PET-MAD proposed. The other methods are single points on that structure. The electrodes are strained onto the film, by amounts and in cells that can differ between members. An alloy is one ordered arrangement. A stack with an electrode of pure Fe, Co or Ni has collinear spin, and any other has no spin, even if it's magnetic. A barrier is the distance from the Fermi level to the film's band edge, extrapolated to its outermost cations along the straight line of the electrostatic potential at its middle's atoms, whose slope is the field. In a polar (001) fluorite that line is fitted with a tail from each face, which falls to 31% a plane, so its field is the one that the middle would have without the faces' distortions. The effective screening length is ε₀ times the barrier's change on switching, over the displacement field's. A cubic electrode on a perovskite starts from one registry in both polarities, and otherwise each polarity has its own lowest interfaces. A change in their bonding can outweigh the imperfect screening, and reverse the sign. The barriers' changes on switching also miss our mark. Eight are a mean of 0.7 eV (130%) from measured ones, which is worse than guessing no change. SrRuO₃'s screening length on BaTiO₃ is 2.1 and 3.4 times two measured ones. An electrode twice as thick moved two stacks' changes by 0.05 eV (14 and 10%). Faces of nearly the same energy can have very different barriers, and the search can miss a lower one. Between HfO₂, Hf₀.₅Zr₀.₅O₂ and ZrO₂ on one electrode, beyond the usual shift between those films, 30% of the barriers differed by over 0.25 eV (14% of their mean), and the worst by 2.5 eV, which can reverse the change on switching. So such a difference may come from the face that was found, and not from the film or electrode."], "members": [{"member": "Mo(110)", "note": "Its cell has 76 Å², with an electrode strained by up to 1%.", "r²SCAN+rVV10": -0.018}, {"member": "Ti-ended TiN(111)", "note": "Its cell has 76 Å², with an electrode strained by up to 1%. The film is reconstructed at the face that the polarisation points towards, which can move a barrier by several tenths of an eV.", "r²SCAN+rVV10": 0.033}, {"member": "W(110)", "note": "Its cell has 76 Å², with an electrode strained by up to 2%.", "r²SCAN+rVV10": -0.027}]}, {"quantity": "the field along the polarisation, in MV/cm", "methods_and_checks": ["Each is a shorted, periodic stack at 0 K, relaxed in r²SCAN+rVV10 in VASP from one domain, with interfaces that the learned potential PET-MAD proposed. The other methods are single points on that structure. The electrodes are strained onto the film, by amounts and in cells that can differ between members. An alloy is one ordered arrangement. A stack with an electrode of pure Fe, Co or Ni has collinear spin, and any other has no spin, even if it's magnetic. A barrier is the distance from the Fermi level to the film's band edge, extrapolated to its outermost cations along the straight line of the electrostatic potential at its middle's atoms, whose slope is the field. In a polar (001) fluorite that line is fitted with a tail from each face, which falls to 31% a plane, so its field is the one that the middle would have without the faces' distortions. A cubic electrode on a perovskite starts from one registry in both polarities, and otherwise each polarity has its own lowest interfaces. A change in their bonding can outweigh the imperfect screening, and reverse the sign. The barriers' changes on switching also miss our mark. Eight are a mean of 0.7 eV (130%) from measured ones, which is worse than guessing no change. SrRuO₃'s screening length on BaTiO₃ is 2.1 and 3.4 times two measured ones. An electrode twice as thick moved two stacks' changes by 0.05 eV (14 and 10%). Faces of nearly the same energy can have very different barriers, and the search can miss a lower one. Between HfO₂, Hf₀.₅Zr₀.₅O₂ and ZrO₂ on one electrode, beyond the usual shift between those films, 30% of the barriers differed by over 0.25 eV (14% of their mean), and the worst by 2.5 eV, which can reverse the change on switching. So such a difference may come from the face that was found, and not from the film or electrode."], "members": [{"member": "Mo(110)", "note": "Its cell has 76 Å², with an electrode strained by up to 1%.", "r²SCAN+rVV10": 1.43, "PBEsol": 1.36, "LDA": 1.35, "RPBE": 1.36, "TASK": 1.51}, {"member": "Ti-ended TiN(111)", "note": "Its cell has 76 Å², with an electrode strained by up to 1%. The film is reconstructed at the face that the polarisation points towards, which can move a barrier by several tenths of an eV.", "r²SCAN+rVV10": -2.3, "PBEsol": -1.96, "LDA": -1.7, "RPBE": -1.91, "TASK": -2.97}, {"member": "W(110)", "note": "Its cell has 76 Å², with an electrode strained by up to 2%.", "r²SCAN+rVV10": 2.21, "PBEsol": 2.02, "LDA": 1.99, "RPBE": 2.08, "TASK": 2.41}], "agreement": {"margin": 0.3, "all methods": {"on_each_member's_sign": {"agree": 3, "disagree": 0}, "on_each_pair's_order": {"agree": 3, "disagree": 0}}, "PBEsol against r²SCAN+rVV10": {"on_each_member's_sign": {"agree": 3, "disagree": 0}, "on_each_pair's_order": {"agree": 3, "disagree": 0}, "mean_difference": 0.0267, "mean_absolute_difference_as_percent_of_the_mean_size": 10.1, "mean_absolute_difference_in_changes_between_members_as_percent_of_their_mean_size": 11.8}, "LDA against r²SCAN+rVV10": {"on_each_member's_sign": {"agree": 3, "disagree": 0}, "on_each_pair's_order": {"agree": 3, "disagree": 0}, "mean_difference": 0.1, "mean_absolute_difference_as_percent_of_the_mean_size": 15.2, "mean_absolute_difference_in_changes_between_members_as_percent_of_their_mean_size": 18.2}, "RPBE against r²SCAN+rVV10": {"on_each_member's_sign": {"agree": 3, "disagree": 0}, "on_each_pair's_order": {"agree": 3, "disagree": 0}, "mean_difference": 0.0633, "mean_absolute_difference_as_percent_of_the_mean_size": 9.9, "mean_absolute_difference_in_changes_between_members_as_percent_of_their_mean_size": 11.5}, "TASK against r²SCAN+rVV10": {"on_each_member's_sign": {"agree": 3, "disagree": 0}, "on_each_pair's_order": {"agree": 3, "disagree": 0}, "mean_difference": -0.13, "mean_absolute_difference_as_percent_of_the_mean_size": 16.0, "mean_absolute_difference_in_changes_between_members_as_percent_of_their_mean_size": 19.3}}}]}